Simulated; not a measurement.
{"material": "amorphous Ge₄₉Te₂₉Se₂₂", "nominal_atomic_percent": {"Ge": 49.0, "Se": 22.0, "Te": 29.0}, "how_its_cells_were_made": "A learned potential (a NEP) cooled 6 melts of about 100 atoms (starting temperature 1200 K) at 0.7 K/ps, under 0.3 GPa, and another, PET-MAD, annealed them. VASP, in r²SCAN+rVV10 without spin, then relaxed each glass's atoms and volume at 0 K. The melts were cooled under a load, which was chosen to bring six trial glasses near their measured densities. So fast a quench leaves more disorder than a real glass has, and the composition may really crystallise or unmix.", "cell": "Number 4 of 6. One cell's values scatter about the glass's.", "atoms_in_the_cell": {"Ge": 49, "Se": 22, "Te": 29}, "structure": {"method": "A learned potential's quench, last relaxed in r²SCAN+rVV10 by our DFT code.", "cubic_cell_side_angstrom": 14.158, "positions_angstrom": {"Ge": [[13.95, 13.45, 8.91], [11.83, 0.75, 1.09], [2.37, 3.27, 8.7], [11.15, 11.1, 13.7], [8.76, 13.82, 13.24], [6.57, 9.81, 8.02], [1.4, 9.76, 3.2], [12.97, 7.36, 0.27], [4.93, 4.5, 11.31], [2.98, 0.86, 9.18], [13.14, 12.92, 2.5], [1.17, 5.29, 12.48], [5.6, 0.76, 11.47], [4.2, 11.31, 10.73], [6.21, 2.69, 8.04], [9.59, 13.45, 4.38], [6.56, 7.21, 3.45], [14.04, 7.77, 8.19], [4.74, 9.99, 4.81], [7.52, 4.6, 11.83], [12.57, 1.53, 4.58], [10.32, 12.81, 9.92], [11.78, 6.71, 10.83], [2.59, 11.16, 7.47], [3.68, 7.18, 0.23], [14.12, 1.85, 6.6], [8.4, 3.01, 4.8], [8.46, 8.71, 4.38], [2.32, 3.54, 1.61], [6.17, 3.61, 2.82], [9.25, 4.47, 8.82], [8.07, 10.12, 11.62], [0.36, 9.28, 1.01], [9.42, 8.62, 1.69], [10.07, 8.57, 10.73], [12.22, 9.36, 5.32], [10.37, 9.06, 8.29], [11.29, 5.2, 0.26], [12.6, 3.17, 1.01], [13.65, 2.25, 10.97], [9.89, 0.62, 7.5], [4.73, 10.93, 0.72], [8.96, 4.49, 1.37], [4.94, 0.46, 1.14], [8.59, 12.13, 0.9], [11.5, 5.7, 4.69], [2.01, 7.55, 4.45], [2.89, 11.61, 2.43], [2.05, 1.89, 3.63]], "Se": [[2.35, 9.26, 13.76], [13.91, 7.41, 5.64], [7.7, 10.13, 14.02], [1.33, 3.83, 6.61], [10.87, 8.6, 13.72], [7.75, 2.72, 10.1], [9.21, 5.2, 3.7], [11.35, 13.36, 6.01], [4.78, 8.84, 2.71], [0.68, 4.28, 10.15], [3.39, 6.35, 11.89], [3.81, 12.16, 4.64], [12.61, 9.9, 7.92], [6.98, 10.44, 5.45], [12.14, 6.18, 8.55], [1.48, 0.01, 7.1], [7.59, 4.37, 6.85], [3.72, 2.4, 11.66], [8.08, 12.62, 11.18], [12.68, 1.59, 8.62], [1.16, 0.34, 10.79], [13.51, 11.46, 0.36]], "Te": [[9.56, 1.16, 2.48], [14.0, 7.7, 11.78], [10.77, 2.89, 6.14], [4.69, 3.94, 0.56], [7.88, 6.6, 9.98], [10.15, 11.24, 2.9], [7.37, 6.64, 0.91], [0.66, 2.53, 13.87], [11.75, 7.75, 2.9], [1.57, 13.88, 1.87], [9.5, 7.37, 6.49], [13.36, 3.95, 3.41], [1.52, 6.1, 1.57], [4.04, 12.97, 12.79], [14.09, 11.25, 4.71], [4.74, 1.52, 3.76], [9.01, 11.26, 7.95], [3.56, 8.65, 6.72], [4.96, 5.39, 4.38], [5.65, 9.13, 11.07], [11.02, 0.71, 12.58], [7.0, 1.57, 13.78], [6.4, 12.6, 2.28], [1.82, 10.59, 10.07], [11.01, 4.45, 11.86], [5.14, 12.19, 8.37], [4.51, 4.83, 8.65], [7.63, 0.07, 5.89], [11.84, 10.85, 11.1]]}}, "density": {"method": "The volume that VASP's r²SCAN+rVV10 gave after the learned potential's quench.", "known_error": "It was about 4% under the measured density in 32 chalcogenide glasses and films.", "g_per_cm3": 5.26}, "thermal_conductivity": {"method": "Calculated by the harmonic theory of Allen and Feldman, in r²SCAN+rVV10 without spin, by our plane-wave PAW DFT code. That relaxed the cell's atoms again at its volume, to 0.003 eV/Å, and found its force constants by perturbation theory, at 300 eV and Γ. They were interpolated to 4×4×4 wavevectors. The long-ranged forces of the Born charges are left out in this cell, where the filled and empty levels at that k-point, which may be a defect's, lie within 0.5 eV, and the levels there are smeared by 0.05 eV. A mode's diffusivity sums its couplings to the others by the heat flux, and we gave that sum's delta function a Gaussian's standard deviation of 0.37 meV, which is four spacings of the lower half of the modes. The modes have Bose–Einstein statistics, and the structure is frozen at every temperature. Anharmonicity, the long free paths of sound waves, any electrons' heat and a film's interfaces are left out.", "known_error": "It usually reads low, and it failed its check on changes. For about 35 chalcogenide glasses and films at room temperature, it gave a median of about 0.75 of the measured value, and 0.6 to 1.15 for eight in ten. Most bulk selenides read about 0.7, as did Ge₂Sb₂Te₅, the best-measured film, while one laboratory's films and two Te-rich glasses mostly read high. It followed the changes among bulk Ge–Ga–Se glasses, but among like tellurides it did worse than assuming none. Other temperatures are unchecked, and many such glasses soften or crystallise below 600 K.", "at_300_k_w_per_m_k": 0.173, "along_x_y_and_z_at_300_k_w_per_m_k": [0.167, 0.166, 0.186], "by_temperature_w_per_m_k": {"100 K": 0.158, "150 K": 0.167, "200 K": 0.17, "250 K": 0.172, "300 K": 0.173, "400 K": 0.174, "500 K": 0.174, "600 K": 0.175}}, "run_times": ["r²SCAN+rVV10 relaxation, perturbation theory and Allen–Feldman sums in our DFT code (100 atoms): 903 s on 16 vCPUs (AMD EPYC)."]}